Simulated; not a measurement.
{"formula": "SrSn2Br6·5H2O", "space_group": "C2/c", "property": "spin–orbit splittings at the band edges", "method": {"name": "r²SCAN with spin–orbit coupling", "program": "dft", "known_error": "In our tests on 11 semiconductors with no atom heavier than tellurium, r²SCAN's split-off energies were typically 5% under the measured ones (in Carrier and Wei, arXiv:cond-mat/0403409), while its gaps are usually too narrow, and its spin splittings have had only one test against measurement (Sakano et al., arXiv:1205.3005)."}, "notes": ["The bands, and so the gap, were made self-consistent with spin–orbit coupling, with no atom moved.", "The crystal has an inversion, which with time reversal keeps every level twofold, so no band's spins are split.", "Coordinates of k are in the reciprocal axes of the conventional cell.", "The remaining notes are on the crystal's structure and ground state.", "The gap in r²SCAN+rVV10 is typically 20 to 30% too narrow, by our tests."], "caution": "The crystal's structure or ground state is in some doubt; see the notes after the results.", "values": {"r²SCAN_gap_without_the_coupling_eV": 3.58, "r²SCAN_gap_with_the_coupling_eV": 3.5, "valence_top_at": "zone-boundary point k = (1, 0, 0)", "conduction_bottom_at": "near k = (0.44, 0.46, −0.26)", "valence_spin_splitting_meV": 0, "valence_spin_splitting_coefficient_α_eV_Å": 0, "conduction_spin_splitting_meV": 0, "conduction_spin_splitting_coefficient_α_eV_Å": 0}, "structure": {"cell": {"a": 14.972, "b": 12.216, "c": 9.267, "beta": 111.25}, "sites": [["Sr", "4e", 0, 0.017, 0.25], ["Sn", "8f", 0.1306, 0.39, 0.9599], ["O", "4e", 0, 0.2215, 0.25], ["O", "8f", 0.0709, 0.0877, 0.5512], ["O", "8f", 0.1766, 0.0807, 0.3184], ["H", "8f", 0.0515, 0.1642, 0.5468], ["H", "8f", 0.0543, 0.2702, 0.2678], ["H", "8f", 0.1405, 0.0926, 0.5851], ["H", "8f", 0.1943, 0.1566, 0.3126], ["H", "8f", 0.2183, 0.0395, 0.2793], ["Br", "8f", 0.0634, 0.3647, 0.5905], ["Br", "8f", 0.1409, 0.1656, 0.953], ["Br", "8f", 0.1924, 0.3673, 0.2866]], "relaxed_in": "r²SCAN+rVV10", "starting_structure": "a calculated one from the Materials Project"}, "ground_state": {"method": "r²SCAN+rVV10", "program": "dft", "energy_above_hull_meV_per_atom": 8, "magnetic_order": "none"}, "notes_on_the_results": {"notes": ["Without the coupling, neither edge is a threefold level that lies clear of the other bands, so no split-off energy is given.", "The remaining notes are on the crystal's structure and ground state.", "Started from a learned potential's guess instead, DFT relaxes the crystal into another form, with space group C2/c and 16.40 Å³ per atom, which is 8 meV per atom lower.", "The crystal lies 8 meV per atom above another structure of this formula, one from the Materials Project in space group C2/c too but with its atoms arranged differently."]}, "run_times": {"this_property": ["r²SCAN single point (48 atoms, 12 k-points): 14 s on 4 vCPUs (Intel Xeon 6975P-C).", "r²SCAN single point (48 atoms, 48 k-points): 19 s on 16 vCPUs (AMD EPYC).", "r²SCAN single point with band energies, 2 runs (48 atoms, 12 k-points): 69 s (bands at 53 k-points) and 72 s (bands at 58 k-points) on 16 vCPUs (AMD EPYC).", "r²SCAN+SOC single point with band energies (48 atoms, 12 k-points, with a search for the band edges over many further k-points): 43 s on 16 vCPUs (AMD EPYC).", "Together these used 55 vCPU-minutes."]}}